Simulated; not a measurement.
{"formula": "Ca3FeRhO6", "space_group": "R-3c", "property": "lattice thermal conductivity", "of": {"temperature_K": 300}, "method": {"name": "the phonons' Boltzmann equation with three-phonon, four-phonon and isotope scattering but none by spins, and wave-like tunnelling between branches, on forces from r²SCAN+U", "program": "The DFT code, phono3py 4.13 and FourPhonon 1.3, with our own scripts for the force constants", "known_error": "In our test of r²SCAN near 300 K on 44 crystals that are bonded in three dimensions, it lay typically 13% above single crystals' measured values and 50% above polycrystals', and one in ten was off by a factor of 2. None of those was a metal or a magnet, or held hydrogen."}, "notes": ["The conductivity is a mean over directions, for the perfect lattice as it is at 0 K, whether or not that survives to this temperature.", "The force constants were fitted to the forces in 32 randomly displaced supercells, with Born charges found by perturbation theory with PBEsol+U, on the crystal as relaxed in that, with a U of 3.5 eV on Fe.", "The strongest bonds set the cubic forces' share, which says little of a loosely held atom.", "The carriers' medians are weighted by the heat that each mode carries, and that of the free path needn't be the product of the other two. These medians follow whichever modes still carry the heat, so more scattering can raise them.", "Branches are counted from the lowest at each wavevector.", "The phonons' mesh has 375 wavevectors, and a listed mode's share of the heat is that of all its equivalent wavevectors together. The modes nearest Γ also stand for the longer waves that the mesh misses, so their shares, and those of the lowest frequencies, depend on the mesh.", "Tunnelling between branches is in the conductivity, and is left out of the shares of the heat and of the medians.", "The grains' walls are taken to scatter every phonon. The values by axis within one grain have the bulk crystal's tunnelling.", "The heat capacity and the diffusivity too are the vibrations' alone.", "Wavevectors q are in the reciprocal axes of the conventional cell.", "The remaining notes are on the crystal's structure and ground state.", "In our tests on oxides, the gap in r²SCAN with a U missed measured ones by 0.5 eV on average, and was about as often too wide as too narrow.", "r²SCAN+U can choose the wrong magnetic order, or give one to a crystal that really has none."], "structure": {"cell": {"a": 9.144, "c": 10.783}, "sites": [["Ca", "18e", 0.3691, 0, 0.25], ["Fe", "6a", 0, 0, 0.25], ["Rh", "6b", 0, 0, 0], ["O", "36f", 0.0204, 0.1785, 0.3792]], "relaxed_in": "r²SCAN+U (U = 2.5 eV on Fe)", "starting_structure": "a measured one from the Crystallography Open Database"}, "values": {"conductivity_W_per_m_K": 4.4, "conductivity_by_axis_W_per_m_K": {"a": 3.5, "b": 3.5, "c": 6.2}, "isotopically_pure_conductivity_W_per_m_K": 4.4, "conductivity_in_100_nm_grains_W_per_m_K": 3.7, "conductivity_by_axis_within_one_100_nm_grain_W_per_m_K": {"a": 2.9, "b": 2.9, "c": 5.2}, "frequency_below_which_heat_is_carried_in_100_nm_grains_cm-1": {"50%": 100, "90%": 286}, "percent_of_heat_by_the_lowest_three_branches_in_100_nm_grains": 62, "lattice_thermal_diffusivity_mm2_per_s": 1.5, "isochoric_heat_capacity_MJ_per_m3_K": 2.82, "heat_carriers": {"median_free_path_nm": 15, "median_speed_km_per_s": 3.6, "median_lifetime_ps": 3.5, "percent_of_heat_capacity_that_carries_half_the_heat": 1.1}, "frequency_below_which_heat_is_carried_cm-1": {"50%": 90, "90%": 266}, "percent_of_heat_by_frequency_cm-1": {"0 to 50": 20, "50 to 100": 36, "100 to 150": 23, "150 to 200": 5, "200 to 250": 5, "250 to 300": 5, "300 to 350": 3, "over 350": 4}, "percent_of_heat_by_branch": {"1": 19, "2": 22, "3": 27, "4": 6, "5": 3, "6": 1, "7 to 66": 21}, "modes_that_carry_the_most_heat": [{"branch": 3, "at": "q = (1/5, 0, 0)", "equivalent_wavevectors": 6, "frequency_cm-1": 56, "speed_km_per_s": 6.5, "lifetime_ps": 8.5, "percent_of_heat": 5.1}, {"branch": 3, "at": "q = (0, 0, 1/5)", "equivalent_wavevectors": 2, "frequency_cm-1": 47, "speed_km_per_s": 7.5, "lifetime_ps": 21, "percent_of_heat": 4.1}, {"branch": 3, "at": "q = (0, 1/5, 1/5)", "equivalent_wavevectors": 6, "frequency_cm-1": 67, "speed_km_per_s": 6.3, "lifetime_ps": 6.7, "percent_of_heat": 3.0}, {"branch": 3, "at": "q = (1/5, 0, 1/5)", "equivalent_wavevectors": 6, "frequency_cm-1": 72, "speed_km_per_s": 6.4, "lifetime_ps": 5.7, "percent_of_heat": 2.6}, {"branch": 2, "at": "q = (1/5, 0, 0)", "equivalent_wavevectors": 6, "frequency_cm-1": 31, "speed_km_per_s": 3.6, "lifetime_ps": 14, "percent_of_heat": 2.6}, {"branch": 1, "at": "q = (1/5, 0, 0)", "equivalent_wavevectors": 6, "frequency_cm-1": 31, "speed_km_per_s": 3.7, "lifetime_ps": 12, "percent_of_heat": 2.4}, {"branch": 2, "at": "q = (1/5, 0, 1/5)", "equivalent_wavevectors": 6, "frequency_cm-1": 42, "speed_km_per_s": 4.1, "lifetime_ps": 12, "percent_of_heat": 2.3}, {"branch": 2, "at": "q = (0, 1/5, 1/5)", "equivalent_wavevectors": 6, "frequency_cm-1": 44, "speed_km_per_s": 4.2, "lifetime_ps": 11, "percent_of_heat": 2.2}], "heat_capacity_weighted_anharmonic_linewidth_percent_of_frequency": 3.0, "cubic_forces_at_classical_thermal_displacements_percent_of_harmonic": 15, "four_phonon_percent_of_heat_carrying_phonons_scattering": 8, "tunnelling_percent_of_conductivity": 18}, "ground_state": {"method": "r²SCAN+U", "program": "dft", "energy_above_hull_meV_per_atom": 10, "magnetic_order": "antiferromagnetic"}, "notes_on_the_results": {"notes": ["The forces are those of the antiferromagnetic state that was calculated, at 0 K. Its spins then have less symmetry than the crystal, so the fit averages the force constants over their domains, and misses the harmonic forces by 0.3%. Heat that the spins carry is left out, and so is their scattering of phonons. That scattering would lower the lattice's part, above all where the spins are disordered. In our test at 300 K, MnF₂, MnO and MnTe, and NiO and Fe₂O₃ with a U, came out at 0.7 to 1.4 times their measured conductivities, but Cr₂O₃ at 3.4 times.", "The conductivity would be 8% higher without four-phonon scattering, and unchanged in the relaxation-time approximation.", "Our own correction for the longest sound waves, which phono3py's mesh samples poorly, gives 10% of the conductivity.", "Tunnelling isn't calculated again for the mean values without four-phonon scattering, with one isotope of each element and in grains, but is held at 0.79 W/(m K).", "By the fitted force constants, the lowest optical mode at Γ is 145 cm⁻¹, with 72% of its kinetic energy on Ca, 16% on Fe and 12% on O; and the lowest mode of the waves that double the cell, at q = (1/2, 0, 1/2), is 83 cm⁻¹, moving the atoms mostly perpendicular to c, with 29% of its kinetic energy on O, 27% on Ca, 25% on Rh and 18% on Fe.", "A separate calculation of its harmonic spectrum, by frozen waves, found no imaginary mode at its own wavevectors."]}, "run_times": {"this_property": ["Drawing of randomly displaced supercells: 3 s on 4 vCPUs (Intel Xeon).", "r²SCAN+U single point, 36 runs (spin-polarised): from 59 s (132 atoms, 4 k-points) to 6.1 min (220 atoms, 9 k-points) on 16 vCPUs (AMD EPYC), summing to 79 min.", "PBEsol+U single point, 2 runs (44 atoms, spin-polarised): 20 s (24 k-points) and 33 s (72 k-points) on 16 vCPUs (AMD EPYC).", "PBEsol+U relaxation (44 atoms, 24 k-points, spin-polarised, 6 steps): 26 s on 16 vCPUs (AMD EPYC).", "PBEsol+U single point with band energies, 2 runs (44 atoms, 72 k-points, spin-polarised): 34 s (bands at 11 k-points) and 61 s (bands at 56 k-points) on 16 vCPUs (AMD EPYC).", "PBEsol+U DFPT permittivity and Born charges with their ground state (44 atoms, 54 k-points, 96-point k-mesh for the field's response in a reduced basis, spin-polarised): 15 min on 32 vCPUs (AMD EPYC).", "phono3py and FourPhonon, phonon Boltzmann transport with three-phonon scattering and randomly sampled four-phonon processes, after a fit of force constants to given forces (22 atoms, 375 three-phonon q-points): 5.9 min on 16 vCPUs (AMD EPYC).", "Together these used 31 vCPU-hours."]}}